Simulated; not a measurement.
{"formula": "LaAg(SeO4)2", "space_group": "P-3m1", "property": "relaxed structure and formation energy", "method": {"name": "r²SCAN", "program": "dft", "known_error": "On oxides and halides in our tests, it missed measured formation enthalpies by 0.07 eV per atom and volumes by 1% on average. Its competing phases and elements may have used any of our builds. Put on one zero, their energies agreed within 0.13 meV per atom in nine of ten, but about one magnetic run in fifty ended in another state."}, "notes": ["A learned potential took the relaxation's first steps, and DFT finished it. No distortion of lower symmetry was looked for, except any that an order of spins or orbitals brings, so the crystal may be unstable against one.", "The hull is built from a list of measured and predicted phases of these elements, in the same method. Most of those were relaxed by a learned potential and then loosely by DFT, which in a few left the potential's cell as it was.", "In our tests the cohesive energies of 22 transition metals missed by 0.4 eV per atom on average, and a compound carries its elements' errors in proportion.", "A label such as O1 counts that element's sites, in the structure's order.", "r²SCAN puts Cu's and Ag's filled d levels too high, so such a compound's gap is typically 0.8 to 1.5 eV too narrow, and can close."], "values": {"formation_energy_eV_per_atom": -1.326, "energy_above_hull_meV_per_atom": 71, "cohesive_energy_eV_per_atom": 4.21, "band_gap_eV": 3.26, "gap_is_direct": true, "least_direct_gap_eV": 3.26, "density_g_per_cm3": 4.41, "volume_Å3_per_atom": 16.71, "magnetic_order": "none", "dimensions_of_bonding": 3, "is_polar": false, "nearest_neighbours_Å": {"Se–O": 1.61, "La–O": 2.38, "Ag–O": 2.62}, "neighbours": {"Ag": "6 O at 2.62 Å", "La": "6 O at 2.38 Å [LaO₆ octahedron, angles 81 to 99°]", "Se": "4 O (1 at 1.61 and 3 at 1.66 Å) [SeO₄ tetrahedron]", "O1": "1 Se at 1.61 Å", "O2": "1 Se at 1.66 Å, 1 La at 2.38 Å and 1 Ag at 2.62 Å"}, "shortest_distances_of_other_pairs_Å": {"Ag–La": 3.49}, "lowest_mixture_of_other_formulas": [{"formula": "La2(SeO4)3", "space_group": "C2/c", "share_of_atoms": 0.708, "formation_energy_eV_per_atom": -1.741, "structure_is_by_analogy": true}, {"formula": "Ag2SeO4", "space_group": "Fddd", "share_of_atoms": 0.292, "formation_energy_eV_per_atom": -0.54, "structure_is_from": "the Materials Project"}], "energy_above_that_mixture_meV_per_atom": 64}, "structure": {"cell": {"a": 5.761, "c": 6.978}, "sites": [["Ag", "1a", 0, 0, 0], ["La", "1b", 0, 0, 0.5], ["Se", "2d", "1/3", "2/3", 0.1852], ["O", "2d", "1/3", "2/3", 0.9552], ["O", "6i", 0.1791, 0.8209, 0.2741]], "relaxed_in": "r²SCAN", "before_relaxation": {"source": "a calculated one from the Alexandria database", "space_group": "P-3m1", "cell": {"a": 5.851, "c": 7.093}, "sites": [["Ag", "1a", 0, 0, 0], ["La", "1b", 0, 0, 0.5], ["Se", "2d", "1/3", "2/3", 0.1925], ["O", "2d", "1/3", "2/3", 0.9626], ["O", "6i", 0.1785, 0.8215, 0.2809]]}}, "notes_on_the_results": {"notes": ["Through its 6 O, Ag shares faces with 2 La, and corners with 6 Se. Through its 6 O, La shares faces with 2 Ag, and corners with 6 Se. Through its 4 O, Se shares corners with 3 Ag and 3 La.", "The formation energy is relative to fcc Ag, double hcp La, trigonal Se and O₂ molecules.", "The crystal lies 71 meV per atom above another structure of this formula, one built by analogy with a form of NaPrSe₂O₈, in space group P-1. That structure has a formation energy of −1.398 eV per atom and 14.7 Å³ per atom, and is listed with 24 atoms in its primitive cell. On its own mesh of k-points, that structure's gap is 2.9 eV in r²SCAN.", "No moments survive from a start with parallel spins.", "The band gap is direct, at Γ."]}, "run_times": {"relaxation_and_ground_state": ["The learned potential PET-MAD, first guess at the structure, which DFT may not use (12 atoms): 17 s on 4 vCPUs (AMD EPYC).", "r²SCAN single point, 2 runs (12 atoms): 12 s (243 k-points) and 14 s (4×4×4 k-mesh, spin-polarised) on 4 vCPUs (AMD EPYC).", "r²SCAN relaxation (12 atoms, 4×4×4 k-mesh, 6 steps): 14 s on 4 vCPUs (AMD EPYC).", "r²SCAN single point with band energies, 2 runs (12 atoms, 4×4×4 k-mesh): 8 s (bands at 3 k-points) and 13 s (bands at 38 k-points) on 4 vCPUs (AMD EPYC).", "Together these used 5.2 vCPU-minutes."]}}